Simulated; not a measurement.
{"material": "I4/mcm Mo₅Si₃(101) on P6₃/mmc Mg(0001)", "family": "joints between two conductors", "design": {"substrate": "Mg", "film": "Mo5Si3", "fit": 1}, "method": "One abrupt interface between two stoichiometric slabs in vacuum, at 0 K, with the film strained to the substrate. Indices are on the axes of each space group's standard setting. Each crystal was relaxed beforehand in r²SCAN+rVV10 in VASP. The learned potential PET-MAD ranked its faces and endings, and with D3 chose the arrangement, and but for magnetic metals and some other magnets set the film's thinning and inner displacements and each slab's far face, which DFT holds as they are. r²SCAN+rVV10 in our DFT code (PAW, 480 eV, dipole correction) relaxed up to 6 Å on each side of the interface, and the same atoms of each slab alone, for up to three pairs of endings. The values are those of the pair with the highest work of separation less the cost of its two cuts, which is the potential's less what the bare slabs gain in DFT.", "check_against_measurements": {"summary": "The works were compared with published values for 30 pairs. The 6 pairs of solid elements, whose values rest on estimated surface energies, were 0.27 J/m² off (root mean square), but the 24 of a metal on a carbide, nitride or boride, mostly measured as liquid drops and then raised by 28% (the median by which the solid metals' calculated surface energies exceed their liquids' measured surface tensions), were 1.3 J/m² too high on average, and their differences hardly beat predicting none (1.15 against 1.26 J/m²). The work functions of 41 faces, nearly all of elements, were 0.31 eV off, and 0.11 eV too low on average. Works between other compounds, and the distance, are unchecked. About a fifth of the library was added after this comparison: most of its magnets, ordered alloys and semimetals, every crystal of over 24 atoms, and those with Pr, Nd or a noble gas.", "properties": {"work of separation": {"bar": "missed, with an error in a change of 1.18 J/m², against a bar of 0.45 and 1.44 for predicting no change", "least_change_taken_as_resolved": "1.45 J/m²"}, "contact potential": {"bar": "missed, with an error in a change of 0.41 eV, against a bar of 0.30 and 0.82 for predicting no change", "least_change_taken_as_resolved": "0.45 eV"}}}, "warnings": ["Nothing tests how far the two crystals would react in time, or whether this interface could be grown. Other faces, endings or oxygen contents can give very different values."], "substrate": {"formula": "Mg", "space_group": "P6_3/mmc", "lattice_lengths_A": [3.142, 3.142, 5.236], "face": "(0001)", "cells_in_the_ending": 1, "outer_planes_before_relaxing": "Mg, Mg at 2.6 Å", "bare_work_function_eV": 3.86}, "film": {"formula": "Mo5Si3", "space_group": "I4/mcm", "lattice_lengths_A": [9.634, 9.634, 4.892], "face": "(101)", "cells_in_the_ending": 1, "outer_planes_before_relaxing": "Mo, MoSi at 0.5 Å, Mo₂Si at 0.8 Å, Si at 1.1 Å", "on_the_relaxed_bare_face": "each element's outermost atom lies at a depth of 0.0 Å for Mo and 0.2 Å for Si", "note": "The lattice lengths are the unstrained crystal's, and the bare levels the strained film's.", "bare_work_function_eV": 4.6}, "fit": "2 cells of Mo₅Si₃(101) on 12 of Mg(0001), with [010] along [1-210], in 102.6 Å² and 156 atoms; the film is strained by +0.7% and −2.2% in the plane and +0.6% along its normal", "values": {"work_of_separation_J_per_m2": 2.44, "shortest_distance_across_A": 2.62, "contact_potential_eV": 0.74}, "standard_errors": {}, "definitions": {"work_of_separation_J_per_m2": "The energy to part the interface into two relaxed slabs, with the film still strained.", "shortest_distance_across_A": "The shortest distance between an atom of the substrate and one of the film.", "contact_potential_eV": "The film's work function less the substrate's, on the bare faces that join."}, "search": ["the learned potential PET-MAD, with D3's dispersion, relaxed 48 placings of 3 pairs of endings, and has a work of separation of 2.56 J/m² for this one", "Mg ends, before relaxing and in one cell of its face, in Mg, Mg at 2.6 Å", "Mo₅Si₃ ends, before relaxing and in one cell of its face, in Mo, MoSi at 0.5 Å, Mo₂Si at 0.8 Å, Si at 1.1 Å"], "other_endings": ["in the same DFT with Mo₅Si₃ ending in MoSi, Mo₂Si at 0.4 Å, Si at 0.7 Å, Mo at 1.1 Å, which ranks 0.10 J/m² behind: contact potential +0.63 eV and work of separation 2.51 J/m², with a bare work function of 4.49 eV for Mo₅Si₃ and Si–Mg nearest across (its joined cell's furthest atom, of Mg, moved 1.44 Å; less sure, for a rearranged joined cell)", "in the same DFT with Mo₅Si₃ ending in Mo, Mo at 0.7 Å, MoSi at 1.2 Å, Mo₂Si at 1.5 Å, which ranks 0.21 J/m² behind: contact potential +0.42 eV and work of separation 2.40 J/m², with a bare work function of 4.28 eV for Mo₅Si₃ and Mo–Mg nearest across (its joined cell's furthest atom, of Mg, moved 0.89 Å)"], "bonding": "shortest distance across 2.62 Å (Si–Mg, the film's atom first); contacts within 1.17 times their covalent radii and 0.7 Å of both atoms' shortest: Si–Mg 6.8 per nm² at 2.62–2.93 Å, Mo–Mg 25.3 per nm² at 2.67–3.43 Å", "structure": {"cell_A": [[-4.713, -8.163, 0.0], [9.425, -5.442, 0.0], [0.0, 0.0, 38.4]], "symbols": "Mg Mg Mg Mg Mg Mg Mg Mg Mg Mg Mg Mg Mg Mg Mg Mg Mg Mg Mg Mg Mg Mg Mg Mg Mg Mg Mg Mg Mg Mg Mg Mg Mg Mg Mg Mg Mg Mg Mg Mg Mg Mg Mg Mg Mg Mg Mg Mg Mg Mg Mg Mg Mg Mg Mg Mg Mg Mg Mg Mg Mo Si Mo Mo Si Mo Si Mo Mo Si Mo Mo Si Mo Si Mo Mo Si Mo Mo Si Mo Si Mo Mo Si Mo Mo Si Mo Si Mo Mo Si Mo Mo Si Mo Si Mo Mo Si Mo Mo Si Mo Si Mo Mo Si Mo Mo Si Mo Si Mo Mo Si Mo Mo Si Mo Si Mo Mo Si Mo Mo Si Mo Si Mo Mo Si Mo Mo Si Mo Si Mo Mo Si Mo Mo Si Mo Si Mo Mo Si Mo Mo Si Mo Si Mo", "substrate_atoms": 60, "positions_from_the_learned_potential_A": [[0.0, -7.26, 7.1], [-1.57, -6.35, 9.72], [-0.0, -7.26, 12.32], [-1.52, -6.33, 15.02], [0.03, -7.47, 17.63], [-1.57, -4.53, 7.1], [6.28, -9.07, 9.72], [-1.57, -4.53, 12.32], [6.33, -9.02, 14.8], [-1.52, -4.4, 17.45], [4.71, -9.98, 7.1], [3.14, -9.07, 9.72], [4.71, -9.98, 12.32], [3.1, -9.14, 14.88], [4.85, -9.71, 17.23], [3.14, -7.26, 7.1], [1.57, -6.35, 9.72], [3.14, -7.26, 12.32], [1.56, -6.48, 14.78], [3.14, -7.27, 17.44], [1.57, -4.53, 7.1], [0.0, -3.63, 9.72], [1.57, -4.53, 12.32], [-0.0, -3.55, 14.83], [1.35, -4.85, 17.1], [0.0, -1.81, 7.1], [7.86, -6.35, 9.72], [-0.0, -1.81, 12.32], [7.9, -6.31, 14.9], [0.01, -1.79, 17.64], [6.28, -7.26, 7.1], [4.71, -6.35, 9.72], [6.28, -7.26, 12.32], [4.68, -6.36, 14.97], [6.4, -7.12, 17.39], [4.71, -4.53, 7.1], [3.14, -3.63, 9.72], [4.71, -4.53, 12.32], [3.12, -3.65, 14.88], [4.48, -4.47, 17.81], [-1.57, -9.98, 7.1], [1.57, -0.91, 9.72], [-1.57, -9.98, 12.32], [-3.13, -8.99, 14.98], [2.92, -1.84, 17.49], [-3.14, -7.26, 7.1], [4.71, -11.79, 9.72], [-3.14, -7.26, 12.32], [4.78, -11.76, 14.88], [-3.14, -6.95, 17.97], [3.14, -12.7, 7.1], [6.28, -3.63, 9.72], [3.14, -12.7, 12.32], [6.23, -3.66, 14.92], [3.2, -12.58, 17.32], [1.57, -9.98, 7.1], [0.0, -9.07, 9.72], [1.57, -9.98, 12.32], [-0.01, -9.14, 15.01], [1.65, -10.13, 17.78], [4.2, -4.75, 31.3], [0.38, -1.92, 31.1], [1.95, -11.14, 30.85], [4.38, -13.14, 30.93], [-0.49, -10.39, 31.07], [-2.31, -8.63, 30.55], [-0.52, -6.85, 30.72], [2.14, -3.51, 30.14], [0.68, -8.73, 29.51], [3.45, -5.49, 28.97], [5.11, -3.66, 28.84], [3.29, -12.69, 28.76], [-1.38, -9.98, 28.69], [0.78, -1.15, 28.53], [2.35, -10.29, 28.34], [-1.4, -7.52, 27.93], [2.33, -3.69, 27.3], [0.93, -7.7, 26.89], [0.15, -10.03, 26.63], [2.34, -12.12, 26.52], [-2.36, -9.41, 26.5], [-4.18, -7.53, 26.42], [4.53, -4.33, 26.16], [0.22, -2.46, 25.77], [-1.22, -7.62, 25.1], [1.54, -4.38, 24.7], [3.18, -2.54, 24.47], [1.37, -11.56, 24.34], [-3.35, -8.84, 24.35], [1.21, -6.84, 24.22], [0.43, -9.17, 23.97], [3.73, -5.03, 23.59], [0.42, -2.57, 22.91], [-1.0, -6.56, 22.48], [-1.76, -8.92, 22.33], [0.39, -11.0, 22.15], [-4.33, -8.28, 22.18], [0.97, -5.05, 22.04], [2.62, -3.2, 21.86], [0.67, -8.11, 21.39], [3.91, -5.16, 20.77], [1.94, -10.05, 20.46], [1.29, -1.42, 20.19], [-0.57, -10.51, 19.89], [8.91, -5.15, 19.79], [6.48, -4.32, 19.92], [-1.39, -8.12, 19.83], [1.86, -3.83, 19.5], [-2.87, -6.11, 31.3], [2.73, -8.73, 31.1], [-0.41, -4.34, 30.85], [2.02, -6.33, 30.93], [6.58, -9.03, 31.07], [4.76, -7.27, 30.55], [6.55, -5.49, 30.72], [4.49, -10.31, 30.14], [7.75, -7.37, 29.51], [-3.62, -6.85, 28.97], [-1.96, -5.02, 28.84], [0.94, -5.89, 28.76], [5.69, -8.62, 28.69], [3.14, -7.95, 28.53], [-0.01, -3.49, 28.34], [5.67, -6.16, 27.93], [4.69, -10.49, 27.3], [8.0, -6.34, 26.89], [7.22, -8.67, 26.63], [-0.02, -5.32, 26.52], [4.7, -8.04, 26.5], [2.89, -6.17, 26.42], [-2.53, -5.69, 26.16], [2.58, -9.26, 25.77], [5.85, -6.26, 25.1], [3.89, -11.18, 24.7], [5.54, -9.34, 24.46], [-0.99, -4.75, 24.31], [3.71, -7.47, 24.34], [8.28, -5.49, 24.24], [7.49, -7.82, 23.94], [-3.33, -6.39, 23.6], [2.78, -9.36, 22.93], [6.07, -5.23, 22.49], [5.27, -7.57, 22.31], [-1.95, -4.18, 22.08], [2.74, -6.9, 22.14], [3.33, -11.87, 22.08], [4.98, -10.01, 21.86], [7.74, -6.79, 21.39], [-3.16, -6.55, 20.83], [-0.52, -3.24, 20.19], [3.61, -8.23, 20.16], [6.33, -9.17, 19.77], [1.82, -6.41, 19.76], [-0.64, -5.72, 19.89], [5.65, -6.72, 19.86], [4.14, -10.83, 19.54]], "relaxed_positions_A": [[0.0, -7.26, 7.1], [-1.57, -6.35, 9.72], [0.0, -7.26, 12.32], [-1.53, -6.33, 15.01], [0.03, -7.43, 17.61], [-1.57, -4.53, 7.1], [6.28, -9.07, 9.72], [-1.57, -4.53, 12.32], [6.34, -9.03, 14.79], [-1.52, -4.41, 17.48], [4.71, -9.98, 7.1], [3.14, -9.07, 9.72], [4.71, -9.98, 12.32], [3.11, -9.14, 14.86], [4.86, -9.73, 17.21], [3.14, -7.26, 7.1], [1.57, -6.35, 9.72], [3.14, -7.26, 12.32], [1.57, -6.47, 14.8], [3.16, -7.3, 17.48], [1.57, -4.53, 7.1], [0.0, -3.63, 9.72], [1.57, -4.53, 12.32], [0.02, -3.56, 14.84], [1.38, -4.82, 17.11], [0.0, -1.81, 7.1], [7.86, -6.35, 9.72], [0.0, -1.81, 12.32], [7.92, -6.31, 14.9], [0.03, -1.8, 17.64], [6.28, -7.26, 7.1], [4.71, -6.35, 9.72], [6.28, -7.26, 12.32], [4.68, -6.37, 14.99], [6.43, -7.14, 17.39], [4.71, -4.53, 7.1], [3.14, -3.63, 9.72], [4.71, -4.53, 12.32], [3.12, -3.65, 14.87], [4.49, -4.49, 17.82], [-1.57, -9.98, 7.1], [1.57, -0.91, 9.72], [-1.57, -9.98, 12.32], [-3.12, -9.0, 14.95], [2.93, -1.84, 17.49], [-3.14, -7.26, 7.1], [4.71, -11.79, 9.72], [-3.14, -7.26, 12.32], [4.79, -11.75, 14.88], [-3.16, -6.98, 17.97], [3.14, -12.7, 7.1], [6.28, -3.63, 9.72], [3.14, -12.7, 12.32], [6.23, -3.66, 14.93], [3.18, -12.57, 17.35], [1.57, -9.98, 7.1], [0.0, -9.07, 9.72], [1.57, -9.98, 12.32], [-0.0, -9.14, 14.99], [1.61, -10.12, 17.78], [4.18, -4.74, 31.35], [0.36, -1.92, 31.15], [1.93, -11.14, 30.91], [4.36, -13.13, 30.98], [-0.51, -10.39, 31.13], [-2.33, -8.63, 30.61], [-0.54, -6.85, 30.77], [2.12, -3.51, 30.19], [0.66, -8.73, 29.56], [3.43, -5.49, 29.02], [5.09, -3.66, 28.9], [3.27, -12.69, 28.81], [-1.4, -9.97, 28.74], [0.76, -1.15, 28.59], [2.33, -10.29, 28.4], [-1.42, -7.52, 27.98], [2.31, -3.68, 27.35], [0.91, -7.7, 26.94], [0.13, -10.03, 26.69], [2.32, -12.12, 26.58], [-2.38, -9.4, 26.56], [-4.2, -7.53, 26.47], [4.52, -4.33, 26.22], [0.2, -2.45, 25.82], [-1.24, -7.62, 25.15], [1.52, -4.38, 24.75], [3.16, -2.55, 24.51], [1.35, -11.56, 24.38], [-3.37, -8.84, 24.39], [1.19, -6.85, 24.28], [0.41, -9.19, 24.0], [3.72, -5.03, 23.65], [0.39, -2.57, 22.95], [-1.02, -6.53, 22.49], [-1.77, -8.89, 22.38], [0.38, -11.01, 22.17], [-4.33, -8.27, 22.2], [0.98, -5.04, 22.1], [2.61, -3.17, 21.9], [0.67, -8.12, 21.47], [3.89, -5.15, 20.81], [1.92, -10.07, 20.45], [1.26, -1.4, 20.21], [-0.6, -10.51, 19.92], [8.89, -5.14, 19.84], [6.48, -4.33, 19.95], [-1.37, -8.11, 19.84], [1.88, -3.81, 19.54], [-2.89, -6.1, 31.35], [2.72, -8.72, 31.15], [-0.43, -4.34, 30.91], [2.0, -6.33, 30.98], [6.56, -9.03, 31.13], [4.74, -7.27, 30.61], [6.53, -5.48, 30.77], [4.47, -10.31, 30.19], [7.73, -7.37, 29.56], [-3.64, -6.85, 29.02], [-1.98, -5.02, 28.9], [0.92, -5.89, 28.81], [5.67, -8.61, 28.74], [3.12, -7.95, 28.59], [-0.03, -3.48, 28.4], [5.65, -6.16, 27.98], [4.67, -10.49, 27.35], [7.98, -6.33, 26.94], [7.2, -8.67, 26.69], [-0.04, -5.32, 26.58], [4.69, -8.04, 26.56], [2.87, -6.17, 26.47], [-2.55, -5.69, 26.22], [2.56, -9.26, 25.82], [5.83, -6.26, 25.15], [3.87, -11.18, 24.75], [5.52, -9.35, 24.5], [-1.01, -4.75, 24.35], [3.7, -7.47, 24.39], [8.26, -5.5, 24.29], [7.47, -7.83, 23.97], [-3.34, -6.39, 23.65], [2.77, -9.37, 22.97], [6.05, -5.2, 22.51], [5.27, -7.55, 22.35], [-1.97, -4.18, 22.09], [2.73, -6.89, 22.19], [3.34, -11.86, 22.14], [4.97, -9.98, 21.88], [7.74, -6.79, 21.45], [-3.18, -6.52, 20.84], [-0.51, -3.24, 20.21], [3.56, -8.24, 20.22], [6.34, -9.16, 19.79], [1.81, -6.4, 19.8], [-0.64, -5.72, 19.92], [5.64, -6.73, 19.86], [4.14, -10.79, 19.55]], "largest_force_eV_per_A": 0.025}, "run_times": ["structure search with the learned potential PET-MAD and D3 (156 atoms): 329 s on 16 vCPUs (AMD EPYC).", "r²SCAN+rVV10 relaxation of a slab in our DFT code, 7 runs (60 to 156 atoms): 22 to 392 s each on 16 vCPUs (AMD EPYC, Intel Xeon).", "r²SCAN+rVV10 single point of a slab in our DFT code, 7 runs (60 to 156 atoms): 41 to 936 s each on 16 vCPUs (AMD EPYC, Intel Xeon)."]}